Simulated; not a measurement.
{"formula": "HgCdO2", "space_group": "R-3m", "property": "point defect", "of": {"defect": "O vacancy"}, "method": {"name": "DD-RSH-CAM supercell at one k-point, with the atoms held where r²SCAN left them after a search in PBEsol, and corrected for its size", "program": "VASP 6.6.1, with our DFT code for the band gap and the permittivities, and pydefect 0.10.1 for the correction", "known_error": "Seven anion vacancies' levels were 0.2 eV from measured ones on average."}, "notes": ["Charges from +2 to 0 were calculated, in a supercell of 48 atoms whose images lie 9.6 Å apart. There, at one mean-value k-point, away from Γ, VASP relaxed six defect structures with PBEsol, and then, with r²SCAN, the best at each charge that the defect held. A relaxation stops, often at its first step in the second functional, once it is predicted to gain under 4 meV more in the first or 8 meV in the second, and that gain is counted. One that runs out of steps may have up to 50 meV left. The size correction (after Kumagai and Oba) uses a static permittivity of 7.4 to 10.5 by axis.", "In our tests on nine oxides of Zn, Cd or main-group metals, DD-RSH-CAM's gap was always wider than the measured one, by 0.7 eV on average. So this gap may be too wide, and levels may lie nearer one edge or both than is given.", "The remaining notes are on the crystal's structure and ground state.", "The gap of an oxide of Zn, Cd, In or tetravalent Sn in r²SCAN is often half the real one."], "caution": "Some of these results are doubtful; see the notes after them.", "structure": {"cell": {"a": 3.49, "c": 18.682}, "sites": [["Hg", "3a", 0, 0, 0], ["Cd", "3b", 0, 0, 0.5], ["O", "6c", 0, 0, 0.1057]], "relaxed_in": "r²SCAN", "starting_structure": "a calculated one from the Materials Project"}, "values": {"host_band_gap_eV": 2.85, "stable_charges": [0], "further_charges_may_be_stable": true, "transition_levels": []}, "ground_state": {"method": "r²SCAN", "program": "our DFT code", "energy_above_hull_meV_per_atom": 0, "magnetic_order": "none"}, "notes_on_the_results": {"notes": ["VASP then ran DD-RSH-CAM on one of the defect's structures and on the perfect cell, with the atoms held. Those are the states that were stable in r²SCAN or might become so, and the hybrid hasn't tested any other charge. The valence-band top is the perfect cell's highest level, moved by r²SCAN's step from its k-point to the true top, and the gap of 2.9 eV is DD-RSH-CAM's by our DFT code. These values leave out spin–orbit coupling, which widens the ground state's gap by 0.04 eV. DD-RSH-CAM's share of exact exchange falls from 100% at short range to 20% at long range, which is the inverse of the crystal's electronic permittivity, and is half way between at 0.4 Å.", "The defect is neutral at every Fermi level, with no level found in the gap. No positive state was found to be stable in the gap. No negative state was found to be stable in the gap.", "Counting from the valence-band top, the study from r²SCAN's energies, in HSE06's gap of 1.9 eV, has no level in the gap.", "At a charge of 0, its nearest Hg (at first 1.97 Å away) moves about 0.45 Å inwards, and its 3 nearest Cd (at first 2.31 Å away) move about 0.05 Å outwards.", "No run was made at a negative charge, since the search stops where PBEsol shows no level of the defect's own for more electrons, so such a state isn't ruled out."]}, "run_times": {"this_property": ["Our DFT code, r²SCAN DFPT permittivity and Born charges with their ground state (4 atoms, 432 k-points, 1,372-point k-mesh for the density and further k-points of its own for the field's response): 2.4 min on 4 vCPUs (AMD EPYC).", "Our DFT code, RPA@r²SCAN dielectric matrix at one q-point with its ground state (4 atoms, 16 k-points, 590 empty bands, 150 eV screening cutoff): 9 s on 4 vCPUs (Intel Xeon).", "Our DFT code, DD-RSH-CAM single point (4 atoms, 256 k-points): 14 s on 16 vCPUs (AMD EPYC).", "Our DFT code, HSE06 single point (4 atoms, 256 k-points): 15 s on 16 vCPUs (AMD EPYC).", "Our DFT code, r²SCAN single point with band energies (4 atoms, 432 k-points, bands at 4 k-points): 5 s on 4 vCPUs (AMD EPYC).", "Our DFT code, r²SCAN DFPT Γ-point phonons, permittivity and Born charges with their ground state (4 atoms, 432 k-points, 1,372-point k-mesh for the density and further k-points of its own for the field's response): 41 s on 16 vCPUs (AMD EPYC).", "pydefect, finite-size charge corrections, 3 runs: 2 to 3 s each on 4 vCPUs (AMD EPYC), summing to 8 s.", "Its runs, timed or not, include those on the perfect crystal, and the semilocal search for the defect's structures."]}}